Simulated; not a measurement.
{"formula": "BaMnO3", "space_group": "P6_3/mmc", "property": "the electronic and static permittivities, Born charges and optical vibrations at Γ", "method": {"name": "the dielectric response, starting from the crystal as relaxed in PBEsol", "program": "our DFT code", "run_in": "PBEsol", "as_run": ["Our DFT code calculated the response to a field and the vibrations at Γ by perturbation theory in PBEsol, for the relaxed crystal, in its magnetic order and averaged over that order's domains."], "by_quantity": ["birefringence: PBEsol, of the electrons alone, at long wavelengths; in size", "refractive index: PBEsol, of the electrons alone, at long wavelengths"], "in_general": "Perturbation theory gives the electronic permittivity and, except in most magnets, the Born charges. Where it can't take the ground state's functional, another stands in. Harmonic vibrations give the ions' part. Against measurements, r²SCAN's electronic permittivity was typically 5% off (HSE06's 2%), at worst 31% high or 66% low, and the top frequency 3%. Across 120 crystals, r²SCAN's static permittivity was typically 4% off below 20, and 21% above. Our DFT code gives the electrons' response and force constants. A repeat uses VASP. Our own scripts take slopes where runs give only forces or Berry phases, impose symmetry and sum rules, find the modes, and apply Gonze and Lee's formulas."}, "notes": ["Our DFT code calculated the response to a field and the vibrations at Γ by perturbation theory in PBEsol, for the relaxed crystal, in its magnetic order and averaged over that order's domains."], "caution": "Some of these results are doubtful; see the notes after them.", "structure": {"cell": {"a": 5.645, "c": 4.737}, "sites": [["Ba", "2c", "1/3", "2/3", 0.25], ["Mn", "2a", 0, 0, 0], ["O", "6h", 0.8497, 0.6994, 0.25]], "relaxed_in": "PBEsol", "starting_structure": "a calculated one from the Materials Project"}, "values": {"electronic_permittivity": 6.13, "static_permittivity": null, "refractive_index": 2.476, "birefringence": 0.883, "lowest_optical_vibration_at_Γ_in_cm⁻¹": 30, "highest_vibration_at_Γ_without_the_longitudinal_shift_in_cm⁻¹": 666, "highest_vibration_at_Γ_with_the_longitudinal_shift_in_cm⁻¹": 678}, "notes_on_the_results": {"notes": ["Electronic permittivity ε∞, with the ions held: 4.61 in the plane of a and b and 9.18 along c, with a mean of 6.13. Well below the gap and above the vibrations, the mean gives a refractive index of 2.476, and the birefringence is 0.883, with the higher index for a field along c.", "Born charges in e, as means over directions: Ba +3.09 (principal values +2.72, +3.28 and +3.28), Mn +3.34 (principal values +1.94, +1.94 and +6.15), O −2.14 (principal values −2.96, −2.22 and −1.26).", "The static permittivity is too unsure to count as a result. It rests on a polar vibration so soft, at 30 cm⁻¹, that a small error in the forces would change it by more than a fifth. As calculated, the static permittivity would be 14.5 in the plane of a and b and 141 along c, with a mean of 56.9. The polar vibrations' mean frequency, weighted by what each adds and taken over inverse squares, is only roughly 34 cm⁻¹.", "Optical vibrations at Γ, without the longitudinal shift, run from 30 to 666 cm⁻¹, and number 27. The lowest one's kinetic energy is 43% Ba, 29% Mn and 28% O, and the highest one's 100% O. With the field that a long polar wave brings, the highest frequency in any direction is 678 cm⁻¹, and that vibration's kinetic energy is 67% O and 32% Mn."], "on_the_method": {"caveats": ["The static permittivity is too unsure to count as a result. It rests on a polar vibration so soft, at 30 cm⁻¹, that a small error in the forces would change it by more than a fifth."]}}, "run_times": {"this_calculation": ["Our DFT code, PBEsol DFPT Γ-point phonons, permittivity and Born charges with their ground state (20 atoms, 72 k-points, 192-point k-mesh for the field's response in a reduced basis, spin-polarised): 7.3 min on 16 vCPUs (AMD EPYC)."]}}